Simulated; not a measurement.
{"material": "amorphous Mg₀.₆Lu₀.₄O₁.₀₃N₀.₁₁ on Ge", "family": "amorphous insulators on silicon, germanium and other cubic channels", "design": {"channel": "Ge", "host": "Mg", "guest": "Lu", "share": 0.4, "nitrogen": 0.1}, "what": "one cell of amorphous Mg₀.₆Lu₀.₄O₁.₀₃N₀.₁₁", "formula": "Lu22Mg33N6O57", "method": "Quenched from the melt with the learned potential PET-MAD, which also gave the vibrations, and relaxed with its cell in r²SCAN (our DFT code). The gap with vibrations is from one snapshot, so its difference from the gap at rest is noisy. A gap is at Γ. It passes over one filled level for every 20 anions, and up to as many empty ones that are spread over fewer than ten atoms. The optical permittivity is from r²SCAN in VASP.", "check_against_measurements": {"summary": "This method failed its check, against internal photoemission from one group on 12 channels and photoemission from seven groups on silicon. Between channels, a change in the insulator's conduction edge over the channel's valence edge was 0.68 eV off (root mean square), where 0.5 was allowed and predicting no change gives 0.70. A change of insulator was 0.69 eV off for electrons, against 0.64, and 0.87 for holes, against 0.92. Without silica, both were about twice as far off as predicting no change. Against internal photoemission, the conduction edges of insulators other than silica lay 0.5 eV too low on silicon, on average, and 0.5 eV too high on germanium. Barriers for holes were 0.7 eV too high on average, and Al₂O₃'s and HfO₂'s on silicon 0.9 to 2.3 eV too high. Nine of the alloy channels weren't compared, SiGe among them. The channel's gap, which the barrier for electrons subtracts, is unchecked, as are the density, the permittivity and the bonds.", "properties": {}}, "caveats": ["By our own rule, a cell is partly crystallised if its cations' strongest Bragg peak is over half a perfect crystal's. Glassy ones have 0.15 to 0.4 of it, and some lie between.", "The hybrid's gaps of these glasses can miss those of real films by about 2 eV either way. Silica's is 9.9 eV against a measured 8.9 (Afanas'ev and Stesmans, 2000)."], "quench_ps": 14.7, "partly_crystallised": false, "density_g_cm3": 6.361, "optical_permittivity_zz": 3.568, "gap_ev": {"r2scan": 2.982, "hse06": 3.779, "dielectric_dependent_pbe0": 4.752, "dielectric_dependent_pbe0_with_vibrations": 4.641}, "cations": {"Lu": {"anions_around": 6.091, "median_bond_angstrom": 2.247}, "Mg": {"anions_around": 4.485, "median_bond_angstrom": 2.039}}, "largest_force_left_ev_angstrom": 0.02, "structure_from_learned_potential": {"lattice_angstrom": [[11.374, 0.0, 0.0], [0.0, 11.374, 0.0], [0.0, 0.0, 11.374]], "sites_fractional": [["O", 0.3549, 0.087, 0.9621], ["O", 0.9895, 0.365, 0.8009], ["Mg", 0.0334, 0.9644, 0.0145], ["O", 0.6167, 0.0547, 0.3083], ["Lu", 0.3205, 0.986, 0.1345], ["Lu", 0.9002, 0.1686, 0.4929], ["Lu", 0.0712, 0.9832, 0.7049], ["Mg", 0.3792, 0.2427, 0.8797], ["O", 0.4585, 0.333, 0.0125], ["Mg", 0.4205, 0.2561, 0.6195], ["O", 0.2158, 0.279, 0.8708], ["Mg", 0.3106, 0.4998, 0.6908], ["Mg", 0.5195, 0.1234, 0.0373], ["O", 0.7556, 0.74, 0.8445], ["Lu", 0.373, 0.5047, 0.9588], ["Mg", 0.4666, 0.8228, 0.9767], ["Lu", 0.5846, 0.6912, 0.4715], ["O", 0.9068, 0.9078, 0.6948], ["O", 0.1687, 0.414, 0.6183], ["Lu", 0.081, 0.7222, 0.2357], ["O", 0.4728, 0.8592, 0.5178], ["Lu", 0.6176, 0.3433, 0.8797], ["Mg", 0.7814, 0.562, 0.8693], ["Lu", 0.4737, 0.4439, 0.3824], ["O", 0.0344, 0.7961, 0.0588], ["O", 0.4796, 0.6543, 0.0186], ["Lu", 0.1646, 0.7093, 0.9494], ["Mg", 0.189, 0.1615, 0.997], ["O", 0.2975, 0.8492, 0.9842], ["O", 0.0153, 0.1052, 0.3656], ["O", 0.6454, 0.5084, 0.4942], ["O", 0.417, 0.6347, 0.3909], ["O", 0.9758, 0.1451, 0.659], ["Lu", 0.6361, 0.9752, 0.4805], ["O", 0.1916, 0.3145, 0.1035], ["O", 0.2322, 0.6362, 0.122], ["O", 0.2556, 0.1893, 0.5886], ["O", 0.3311, 0.9675, 0.706], ["O", 0.1197, 0.8171, 0.7934], ["Mg", 0.5622, 0.4964, 0.6604], ["Mg", 0.2682, 0.9672, 0.8658], ["Mg", 0.6403, 0.1748, 0.6587], ["Mg", 0.2586, 0.6586, 0.4429], ["Mg", 0.6522, 0.7908, 0.7191], ["N", 0.7583, 0.7659, 0.1127], ["O", 0.6644, 0.0007, 0.6826], ["Mg", 0.8062, 0.5838, 0.5677], ["O", 0.2666, 0.6643, 0.614], ["Mg", 0.7196, 0.3681, 0.424], ["N", 0.7114, 0.4753, 0.0165], ["Mg", 0.6072, 0.9044, 0.2103], ["Lu", 0.041, 0.2088, 0.2124], ["Mg", 0.8381, 0.3397, 0.7007], ["O", 0.6649, 0.22, 0.0529], ["O", 0.505, 0.1259, 0.528], ["O", 0.3858, 0.4657, 0.1937], ["O", 0.1362, 0.5806, 0.365], ["O", 0.8628, 0.6405, 0.4054], ["Mg", 0.3869, 0.8626, 0.3684], ["Lu", 0.1389, 0.9663, 0.3659], ["O", 0.7156, 0.4605, 0.7459], ["Mg", 0.0956, 0.386, 0.9478], ["O", 0.9132, 0.443, 0.5733], ["Lu", 0.175, 0.4723, 0.209], ["O", 0.9737, 0.677, 0.6322], ["O", 0.3218, 0.02, 0.3812], ["O", 0.2317, 0.797, 0.3327], ["O", 0.6628, 0.8219, 0.3565], ["O", 0.3578, 0.2964, 0.358], ["Mg", 0.7571, 0.6957, 0.278], ["O", 0.8242, 0.0012, 0.4608], ["O", 0.7475, 0.2554, 0.5541], ["N", 0.2073, 0.5397, 0.8587], ["Mg", 0.9106, 0.6766, 0.0491], ["Lu", 0.9014, 0.8201, 0.5058], ["O", 0.5765, 0.9555, 0.0375], ["O", 0.9519, 0.6178, 0.884], ["Lu", 0.9761, 0.4833, 0.3982], ["O", 0.1042, 0.3438, 0.3418], ["O", 0.8551, 0.3493, 0.317], ["N", 0.1384, 0.0517, 0.1445], ["O", 0.9629, 0.2999, 0.0487], ["Mg", 0.8209, 0.0451, 0.7536], ["Lu", 0.8571, 0.4244, 0.1385], ["Lu", 0.8335, 0.1765, 0.9888], ["Mg", 0.4582, 0.1467, 0.3492], ["Lu", 0.1257, 0.2575, 0.7134], ["Lu", 0.7324, 0.8775, 0.9701], ["Lu", 0.047, 0.5229, 0.7268], ["O", 0.8531, 0.1177, 0.1774], ["O", 0.7382, 0.7511, 0.5774], ["O", 0.9789, 0.8568, 0.3236], ["Mg", 0.6444, 0.6304, 0.0741], ["Lu", 0.4097, 0.6591, 0.199], ["O", 0.6019, 0.5845, 0.2379], ["O", 0.1015, 0.8934, 0.5406], ["Mg", 0.3467, 0.0443, 0.5514], ["O", 0.8681, 0.0011, 0.9312], ["N", 0.9868, 0.5535, 0.1702], ["Mg", 0.1271, 0.7526, 0.6355], ["Mg", 0.5032, 0.0211, 0.7664], ["O", 0.1161, 0.0512, 0.8776], ["Lu", 0.3982, 0.7869, 0.6768], ["Mg", 0.3554, 0.2913, 0.173], ["O", 0.5351, 0.6671, 0.6555], ["O", 0.7663, 0.2121, 0.8085], ["Mg", 0.8821, 0.9942, 0.2919], ["Mg", 0.694, 0.1851, 0.2263], ["O", 0.6041, 0.3246, 0.2951], ["O", 0.4244, 0.1353, 0.1788], ["Mg", 0.5774, 0.4106, 0.1401], ["Mg", 0.9216, 0.7596, 0.7817], ["Mg", 0.2255, 0.318, 0.4673], ["O", 0.5162, 0.8529, 0.8155], ["O", 0.4421, 0.8475, 0.2076], ["O", 0.4602, 0.4613, 0.8046], ["O", 0.4224, 0.4207, 0.5687], ["N", 0.5091, 0.205, 0.773]]}, "structure_after_r2scan": {"lattice_angstrom": [[11.443, -0.149, -0.209], [-0.149, 11.514, 0.123], [-0.209, 0.123, 11.196]], "sites_fractional": [["O", 0.3498, 0.0813, 0.9609], ["O", 0.9924, 0.3651, 0.7971], ["Mg", 0.0293, 0.9575, 0.0138], ["O", 0.6096, 0.0662, 0.3112], ["Lu", 0.3172, 0.9858, 0.1348], ["Lu", 0.9008, 0.1808, 0.4834], ["Lu", 0.0633, 0.986, 0.6991], ["Mg", 0.3751, 0.235, 0.8762], ["O", 0.4537, 0.3249, 0.0104], ["Mg", 0.4239, 0.2585, 0.62], ["O", 0.214, 0.2752, 0.8704], ["Mg", 0.3129, 0.5005, 0.6885], ["Mg", 0.5168, 0.125, 0.0418], ["O", 0.7633, 0.7357, 0.8379], ["Lu", 0.3802, 0.5009, 0.9607], ["Mg", 0.469, 0.8252, 0.9786], ["Lu", 0.5907, 0.6955, 0.4521], ["O", 0.9029, 0.9059, 0.6954], ["O", 0.166, 0.4205, 0.6159], ["Lu", 0.0745, 0.7178, 0.2421], ["O", 0.4882, 0.8565, 0.511], ["Lu", 0.6151, 0.3423, 0.8736], ["Mg", 0.7738, 0.5634, 0.8686], ["Lu", 0.4763, 0.4478, 0.3755], ["O", 0.0364, 0.7899, 0.0573], ["O", 0.4784, 0.6577, 0.0209], ["Lu", 0.1686, 0.7077, 0.9554], ["Mg", 0.186, 0.1537, 0.9934], ["O", 0.3019, 0.8464, 0.9867], ["O", 0.0183, 0.104, 0.369], ["O", 0.6437, 0.5093, 0.4926], ["O", 0.4126, 0.6302, 0.3917], ["O", 0.9726, 0.1477, 0.6571], ["Lu", 0.6396, 0.9851, 0.4827], ["O", 0.1853, 0.3126, 0.1045], ["O", 0.2251, 0.6436, 0.1357], ["O", 0.2566, 0.1955, 0.5933], ["O", 0.3432, 0.9611, 0.7058], ["O", 0.1227, 0.8199, 0.7958], ["Mg", 0.5613, 0.5002, 0.6545], ["Mg", 0.2629, 0.9587, 0.8607], ["Mg", 0.6399, 0.1741, 0.6638], ["Mg", 0.2604, 0.655, 0.4462], ["Mg", 0.66, 0.7848, 0.7106], ["N", 0.7652, 0.7564, 0.1003], ["O", 0.6656, 0.0026, 0.6841], ["Mg", 0.8088, 0.5833, 0.5588], ["O", 0.2699, 0.6691, 0.6188], ["Mg", 0.7218, 0.3726, 0.4325], ["N", 0.7034, 0.4757, 0.0213], ["Mg", 0.6035, 0.9192, 0.2147], ["Lu", 0.0432, 0.2053, 0.2106], ["Mg", 0.8368, 0.3386, 0.7022], ["O", 0.6622, 0.2276, 0.063], ["O", 0.5015, 0.1298, 0.5306], ["O", 0.3865, 0.4704, 0.1821], ["O", 0.1381, 0.5732, 0.3686], ["O", 0.8727, 0.6405, 0.3981], ["Mg", 0.3806, 0.868, 0.3739], ["Lu", 0.135, 0.9667, 0.3604], ["O", 0.7132, 0.455, 0.7463], ["Mg", 0.0965, 0.3779, 0.949], ["O", 0.9009, 0.4384, 0.5646], ["Lu", 0.1723, 0.4727, 0.2083], ["O", 0.9796, 0.6784, 0.6307], ["O", 0.3181, 0.0213, 0.3843], ["O", 0.2258, 0.7974, 0.3416], ["O", 0.6887, 0.8416, 0.354], ["O", 0.3566, 0.3, 0.3537], ["Mg", 0.7686, 0.7137, 0.2738], ["O", 0.8273, 0.0102, 0.4663], ["O", 0.7449, 0.2478, 0.5532], ["N", 0.2102, 0.5387, 0.8663], ["Mg", 0.9103, 0.6705, 0.0446], ["Lu", 0.8995, 0.8225, 0.5042], ["O", 0.5804, 0.9609, 0.0386], ["O", 0.9514, 0.61, 0.8814], ["Lu", 0.9773, 0.48, 0.3958], ["O", 0.101, 0.3422, 0.3429], ["O", 0.8493, 0.3351, 0.3201], ["N", 0.1356, 0.0483, 0.1453], ["O", 0.9547, 0.2931, 0.0462], ["Mg", 0.8249, 0.0472, 0.7513], ["Lu", 0.8546, 0.4162, 0.1361], ["Lu", 0.8235, 0.1668, 0.9958], ["Mg", 0.4543, 0.1509, 0.3512], ["Lu", 0.1225, 0.2625, 0.7088], ["Lu", 0.726, 0.87, 0.9599], ["Lu", 0.0512, 0.5262, 0.7325], ["O", 0.8472, 0.1159, 0.1852], ["O", 0.7437, 0.7427, 0.5713], ["O", 0.9731, 0.8563, 0.3199], ["Mg", 0.6406, 0.6258, 0.0867], ["Lu", 0.4068, 0.6659, 0.1994], ["O", 0.6011, 0.6219, 0.2599], ["O", 0.1, 0.8977, 0.5407], ["Mg", 0.3414, 0.0532, 0.5556], ["O", 0.864, 0.9978, 0.9341], ["N", 0.9853, 0.5439, 0.171], ["Mg", 0.1333, 0.7587, 0.6367], ["Mg", 0.5082, 0.0171, 0.7709], ["O", 0.1144, 0.044, 0.8751], ["Lu", 0.4115, 0.7856, 0.6718], ["Mg", 0.3504, 0.2935, 0.1707], ["O", 0.5396, 0.6663, 0.6485], ["O", 0.7641, 0.211, 0.8107], ["Mg", 0.8765, 0.9918, 0.298], ["Mg", 0.7024, 0.1936, 0.2422], ["O", 0.6046, 0.3316, 0.2959], ["O", 0.4165, 0.1381, 0.1785], ["Mg", 0.5831, 0.3775, 0.1255], ["Mg", 0.9267, 0.7562, 0.7807], ["Mg", 0.232, 0.327, 0.4681], ["O", 0.5334, 0.8478, 0.8196], ["O", 0.4416, 0.8534, 0.216], ["O", 0.4619, 0.4603, 0.8019], ["O", 0.4164, 0.4207, 0.5632], ["N", 0.5095, 0.2013, 0.7775]]}, "run_times": ["r²SCAN and HSE06 on the channel's crystal in our DFT code (8 atoms): 44 s on 16 vCPUs (Intel Xeon).", "melt, quench and vibrations of the glass with PET-MAD, 6 runs (118 atoms): 1,874 to 3,359 s each on 4 vCPUs (AMD EPYC, Intel Xeon).", "r²SCAN relaxation of the glass in our DFT code, 6 runs (118 atoms): 185 to 870 s each on 16 vCPUs (AMD EPYC, Intel Xeon).", "levels of the glass in our DFT code, once with HSE06 and twice with dielectric-dependent PBE0, 6 runs (118 atoms): 615 to 1,138 s each on 16 vCPUs (AMD EPYC, Intel Xeon).", "melt and quench of the insulator on the channel with PET-MAD, 10 runs (247 atoms): 731 to 3,007 s each on 16 vCPUs (AMD EPYC, Intel Xeon).", "r²SCAN relaxation of the stack in our DFT code, 10 runs (247 atoms): 397 to 1,429 s each on 16 vCPUs (AMD EPYC, Intel Xeon)."]}